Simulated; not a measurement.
{"material": "amorphous GaYO₃ on Si", "family": "amorphous insulators on silicon, germanium and other cubic channels", "design": {"channel": "Si", "host": "Ga", "guest": "Y", "share": 0.5, "nitrogen": 0}, "what": "one periodic stack of amorphous GaYO₃ and Si(001), with two interfaces", "formula": "Ga24Y24O88Si88", "method": "A stack is periodic, with two abrupt interfaces on Si(001), and has no native oxide, interlayer, hydrogen or fixed charge. The insulator has just enough extra anions to take the electrons of the faces' cut bonds. The insulator was melted and quenched between the faces by the learned potential PET-MAD, with every mass set to 25 u, under restraints that keep the channel whole, its back bonds free of anions, the anions apart and the film unpolarised. Then r²SCAN relaxed it for up to about eight steps at one k-point, with the channel's inner planes held, and lined up the two sides by the potentials at their atoms. The insulator's edges are medians over 6 cells of the glass alone, which PET-MAD quenched and r²SCAN relaxed. They are from PBE0 with 1/ε∞ of exact exchange, in one snapshot of PET-MAD's zero-point and 300 K vibrations. The channel's edges are HSE06's at r²SCAN's lattice, with the valence edge raised as spin–orbit coupling raises r²SCAN's. The code is our DFT code, but for the channel's lattice and spin–orbit shift and the glass's ε∞, which are VASP's.", "check_against_measurements": {"summary": "This method failed its check, against internal photoemission from one group on 12 channels and photoemission from seven groups on silicon. Between channels, a change in the insulator's conduction edge over the channel's valence edge was 0.68 eV off (root mean square), where 0.5 was allowed and predicting no change gives 0.70. A change of insulator was 0.69 eV off for electrons, against 0.64, and 0.87 for holes, against 0.92. Without silica, both were about twice as far off as predicting no change. Against internal photoemission, the conduction edges of insulators other than silica lay 0.5 eV too low on silicon, on average, and 0.5 eV too high on germanium. Barriers for holes were 0.7 eV too high on average, and Al₂O₃'s and HfO₂'s on silicon 0.9 to 2.3 eV too high. Nine of the alloy channels weren't compared, SiGe among them. The channel's gap, which the barrier for electrons subtracts, is unchecked, as are the density, the permittivity and the bonds.", "properties": {}}, "caveats": ["The potential feels no long-range field, and it sets where the ions near the interface end up, and so the interface's dipole. Melting eight pairs again in r²SCAN moved their mean barriers by up to 0.7 eV, and the standard errors leave that out.", "A stack has a gap if r²SCAN gives it over 0.3 eV at its one k-point. The others are averaged in, and the mean is unsound if they are the majority.", "By our own rule, a cell is partly crystallised if its cations' strongest Bragg peak is over half a perfect crystal's. Glassy ones have 0.15 to 0.4 of it, and some lie between.", "The hybrid's gaps of these glasses can miss those of real films by about 2 eV either way. Silica's is 9.9 eV against a measured 8.9 (Afanas'ev and Stesmans, 2000)."], "against_photoemission": "This very pair wasn't compared. In the check's Y₂O₃ on Si, the insulator's conduction edge over the channel's valence edge is 0.13 eV below the median of 2 series of measurements (whose values span 0.4 eV), and the barrier for holes is 0.14 eV below the median of 2 series of measurements (whose values span 0.8 eV). This design may miss by another amount.", "this_stack": {"electron_barrier_ev": 1.19, "hole_barrier_ev": 3.117, "r2scan_gap_at_one_k_point_ev": 1.229}, "mean_of_all_stacks": {"electron_barrier_ev": 1.04, "hole_barrier_ev": 3.266, "percent_with_a_gap": 90.0}, "partly_crystallised": false, "strongest_bragg_peak_of_the_cations": 0.286, "mean_atom_of_the_channel_faces": {"bonds_to_insulator_anions": 2.0, "bonds_to_insulator_cations": 0.0, "bonds_along_the_face": 0.0, "share_with_under_four_bonds": 0.0}, "largest_force_left_ev_angstrom": 0.065, "quench_ps": 13.8, "structure_from_learned_potential": {"lattice_angstrom": [[10.88, 0.0, 0.0], [0.0, 10.88, 0.0], [0.0, 0.0, 31.773]], "sites_fractional": [["Si", 0.0135, 0.008, 0.4293], ["Si", 0.2266, 0.214, 0.4315], ["Si", 0.0248, 0.517, 0.4314], ["Si", 0.2427, 0.7172, 0.4278], ["Si", 0.523, 0.0277, 0.4281], ["Si", 0.7453, 0.2179, 0.4217], ["Si", 0.5253, 0.5167, 0.4309], ["Si", 0.7203, 0.7411, 0.4337], ["Si", 0.127, 0.3694, 0.3887], ["Si", 0.3754, 0.1263, 0.3861], ["Si", 0.1312, 0.869, 0.3884], ["Si", 0.38, 0.6114, 0.3847], ["Si", 0.633, 0.3754, 0.3875], ["Si", 0.8832, 0.1114, 0.381], ["Si", 0.6219, 0.8757, 0.3863], ["Si", 0.8739, 0.6294, 0.3921], ["Si", 0.0009, 0.2518, 0.3425], ["Si", 0.2518, 0.997, 0.3436], ["Si", 0.9989, 0.7501, 0.3451], ["Si", 0.2482, 0.4936, 0.3429], ["Si", 0.5006, 0.2544, 0.3438], ["Si", 0.7472, 0.9945, 0.3413], ["Si", 0.4972, 0.7492, 0.3431], ["Si", 0.7552, 0.5028, 0.3447], ["Si", 0.125, 0.125, 0.2996], ["Si", 0.375, 0.375, 0.2996], ["Si", 0.125, 0.625, 0.2996], ["Si", 0.375, 0.875, 0.2996], ["Si", 0.625, 0.125, 0.2996], ["Si", 0.875, 0.375, 0.2996], ["Si", 0.625, 0.625, 0.2996], ["Si", 0.875, 0.875, 0.2996], ["Si", 0.0, 0.0, 0.2568], ["Si", 0.25, 0.25, 0.2568], ["Si", 0.0, 0.5, 0.2568], ["Si", 0.25, 0.75, 0.2568], ["Si", 0.5, 0.0, 0.2568], ["Si", 0.75, 0.25, 0.2568], ["Si", 0.5, 0.5, 0.2568], ["Si", 0.75, 0.75, 0.2568], ["Si", 0.125, 0.375, 0.214], ["Si", 0.375, 0.125, 0.214], ["Si", 0.125, 0.875, 0.214], ["Si", 0.375, 0.625, 0.214], ["Si", 0.625, 0.375, 0.214], ["Si", 0.875, 0.125, 0.214], ["Si", 0.625, 0.875, 0.214], ["Si", 0.875, 0.625, 0.214], ["Si", 0.0, 0.25, 0.1712], ["Si", 0.25, 0.0, 0.1712], ["Si", 0.0, 0.75, 0.1712], ["Si", 0.25, 0.5, 0.1712], ["Si", 0.5, 0.25, 0.1712], ["Si", 0.75, 0.0, 0.1712], ["Si", 0.5, 0.75, 0.1712], ["Si", 0.75, 0.5, 0.1712], ["Si", 0.125, 0.125, 0.1284], ["Si", 0.375, 0.375, 0.1284], ["Si", 0.125, 0.625, 0.1284], ["Si", 0.375, 0.875, 0.1284], ["Si", 0.625, 0.125, 0.1284], ["Si", 0.875, 0.375, 0.1284], ["Si", 0.625, 0.625, 0.1284], ["Si", 0.875, 0.875, 0.1284], ["Si", 0.0066, 0.9902, 0.085], ["Si", 0.2518, 0.2526, 0.0873], ["Si", 0.9937, 0.5006, 0.0857], ["Si", 0.2551, 0.7459, 0.0842], ["Si", 0.501, 0.9977, 0.0835], ["Si", 0.7561, 0.2488, 0.0852], ["Si", 0.5029, 0.4937, 0.0843], ["Si", 0.7454, 0.7561, 0.0843], ["Si", 0.1134, 0.3634, 0.0458], ["Si", 0.3852, 0.1401, 0.0439], ["Si", 0.1354, 0.8703, 0.0391], ["Si", 0.3724, 0.6106, 0.0406], ["Si", 0.6396, 0.3786, 0.0408], ["Si", 0.8799, 0.1156, 0.0444], ["Si", 0.6163, 0.8673, 0.0363], ["Si", 0.8744, 0.6344, 0.0426], ["Si", 0.0185, 0.2185, 0.9991], ["Si", 0.2428, 0.0335, 0.0043], ["Si", 0.0271, 0.7185, 0.9982], ["Si", 0.2209, 0.4941, 0.0027], ["Si", 0.5413, 0.2322, 0.9976], ["Si", 0.7449, 0.0096, 0.9998], ["Si", 0.5012, 0.7168, 0.9934], ["Si", 0.7356, 0.5344, 0.9975], ["O", 0.2116, 0.8811, 0.8971], ["O", 0.4944, 0.2915, 0.8617], ["O", 0.7548, 0.1875, 0.6145], ["Y", 0.487, 0.4681, 0.8221], ["O", 0.2065, 0.1379, 0.6402], ["O", 0.8029, 0.0444, 0.5374], ["O", 0.4173, 0.3754, 0.6771], ["Ga", 0.958, 0.8019, 0.59], ["O", 0.8771, 0.8636, 0.7446], ["Y", 0.1205, 0.9611, 0.6695], ["O", 0.649, 0.5491, 0.854], ["Y", 0.33, 0.6678, 0.8875], ["Ga", 0.328, 0.5077, 0.6598], ["O", 0.2651, 0.3891, 0.7911], ["O", 0.9192, 0.5144, 0.8513], ["O", 0.1158, 0.6836, 0.5959], ["Ga", 0.6037, 0.5834, 0.7315], ["O", 0.8918, 0.7154, 0.6362], ["O", 0.3465, 0.0059, 0.9693], ["Y", 0.5774, 0.2628, 0.6592], ["O", 0.13, 0.6213, 0.4465], ["Ga", 0.7517, 0.3526, 0.5928], ["Ga", 0.4565, 0.0823, 0.5225], ["O", 0.0206, 0.9533, 0.6066], ["O", 0.4878, 0.0516, 0.8028], ["O", 0.9944, 0.5585, 0.6956], ["Y", 0.4627, 0.8217, 0.6788], ["O", 0.5814, 0.1801, 0.7247], ["Ga", 0.0427, 0.1999, 0.8598], ["Y", 0.337, 0.3143, 0.9101], ["O", 0.0624, 0.2406, 0.5338], ["O", 0.5886, 0.3872, 0.6009], ["O", 0.3656, 0.0803, 0.8848], ["O", 0.2878, 0.2472, 0.4761], ["O", 0.9231, 0.0773, 0.6736], ["O", 0.6743, 0.6069, 0.6786], ["Ga", 0.8347, 0.3726, 0.8333], ["Y", 0.7909, 0.1624, 0.9217], ["Ga", 0.6274, 0.873, 0.8755], ["Y", 0.4866, 0.7778, 0.5147], ["Ga", 0.509, 0.1272, 0.8533], ["O", 0.9246, 0.0844, 0.8767], ["O", 0.6567, 0.8418, 0.8169], ["O", 0.8267, 0.4992, 0.5994], ["O", 0.7715, 0.8029, 0.8898], ["Ga", 0.7252, 0.1773, 0.5128], ["O", 0.424, 0.4924, 0.8962], ["Ga", 0.7168, 0.249, 0.7503], ["Y", 0.6941, 0.6626, 0.6087], ["O", 0.7698, 0.3097, 0.6981], ["Ga", 0.3662, 0.9199, 0.9223], ["O", 0.9473, 0.8515, 0.8316], ["O", 0.2967, 0.907, 0.6315], ["O", 0.8187, 0.2476, 0.4671], ["O", 0.1347, 0.7873, 0.7074], ["O", 0.1313, 0.1227, 0.9854], ["Ga", 0.8544, 0.8778, 0.5133], ["Y", 0.6593, 0.9886, 0.5971], ["Ga", 0.3402, 0.0707, 0.6108], ["O", 0.6565, 0.0501, 0.8739], ["O", 0.4205, 0.7605, 0.9528], ["O", 0.7458, 0.6177, 0.7632], ["O", 0.4954, 0.0976, 0.6298], ["Y", 0.9462, 0.1346, 0.5863], ["O", 0.463, 0.9858, 0.473], ["Y", 0.1155, 0.4929, 0.8233], ["O", 0.9522, 0.2703, 0.9568], ["Ga", 0.2717, 0.7514, 0.6061], ["O", 0.9888, 0.4645, 0.4785], ["O", 0.4821, 0.463, 0.4748], ["O", 0.8209, 0.115, 0.7649], ["Y", 0.8446, 0.6897, 0.7062], ["O", 0.5154, 0.9478, 0.5524], ["Ga", 0.9072, 0.0198, 0.7273], ["O", 0.3177, 0.7512, 0.5517], ["O", 0.5595, 0.6295, 0.553], ["Y", 0.1619, 0.6681, 0.5216], ["Y", 0.789, 0.6691, 0.8283], ["Ga", 0.4499, 0.1, 0.748], ["O", 0.6092, 0.64, 0.4427], ["O", 0.9954, 0.7817, 0.5309], ["O", 0.3262, 0.2133, 0.7385], ["O", 0.3203, 0.1354, 0.555], ["O", 0.6112, 0.6141, 0.9789], ["O", 0.4635, 0.8503, 0.8792], ["Y", 0.1442, 0.2098, 0.767], ["Y", 0.9529, 0.8793, 0.9037], ["O", 0.774, 0.3238, 0.8856], ["Y", 0.801, 0.985, 0.8177], ["O", 0.9876, 0.2997, 0.6285], ["O", 0.2852, 0.4285, 0.5442], ["O", 0.5071, 0.2956, 0.9527], ["O", 0.9808, 0.7492, 0.9518], ["Ga", 0.1501, 0.2897, 0.655], ["O", 0.7329, 0.8025, 0.4803], ["O", 0.5132, 0.4527, 0.7532], ["O", 0.393, 0.6468, 0.8242], ["O", 0.9891, 0.2996, 0.8141], ["O", 0.2678, 0.526, 0.715], ["O", 0.3707, 0.6606, 0.6417], ["O", 0.9403, 0.9553, 0.4685], ["O", 0.2392, 0.4188, 0.9595], ["O", 0.7883, 0.8288, 0.5698], ["O", 0.0673, 0.2812, 0.7066], ["Ga", 0.2311, 0.2758, 0.5299], ["O", 0.6396, 0.1217, 0.4414], ["O", 0.1135, 0.1171, 0.4415], ["O", 0.1262, 0.321, 0.8878], ["O", 0.7973, 0.4891, 0.9538], ["O", 0.151, 0.5761, 0.8842], ["O", 0.1929, 0.4388, 0.6341], ["O", 0.2627, 0.8829, 0.8075], ["O", 0.112, 0.5937, 0.9869], ["Ga", 0.3597, 0.388, 0.7376], ["O", 0.566, 0.2125, 0.5244], ["Y", 0.4861, 0.4415, 0.542], ["Ga", 0.9445, 0.322, 0.5027], ["Ga", 0.9138, 0.2502, 0.6796], ["Y", 0.4538, 0.8257, 0.7911], ["O", 0.8218, 0.298, 0.5425], ["O", 0.3047, 0.7471, 0.473], ["Ga", 0.1311, 0.6204, 0.7225], ["Y", 0.0039, 0.5338, 0.6284], ["O", 0.1488, 0.1041, 0.829], ["O", 0.8225, 0.9818, 0.9567], ["Y", 0.6275, 0.4512, 0.9113], ["O", 0.5009, 0.7169, 0.7353], ["O", 0.6192, 0.8399, 0.6385], ["O", 0.0829, 0.6402, 0.7782], ["O", 0.7103, 0.3398, 0.7974], ["Ga", 0.2511, 0.9879, 0.8517], ["O", 0.6509, 0.1276, 0.9828], ["Y", 0.0866, 0.845, 0.7774], ["O", 0.0789, 0.0264, 0.7393], ["O", 0.4155, 0.9478, 0.7284], ["Y", 0.0226, 0.469, 0.9232]]}, "structure_after_r2scan": {"lattice_angstrom": [[10.88, 0.0, 0.0], [0.0, 10.88, 0.0], [0.0, 0.0, 31.773]], "sites_fractional": [["Si", 0.0088, 0.0122, 0.4282], ["Si", 0.2233, 0.2156, 0.4306], ["Si", 0.0218, 0.5214, 0.4309], ["Si", 0.2393, 0.7228, 0.4262], ["Si", 0.5205, 0.0301, 0.4271], ["Si", 0.7417, 0.2209, 0.4205], ["Si", 0.5209, 0.5193, 0.4302], ["Si", 0.7153, 0.7432, 0.4327], ["Si", 0.1251, 0.3726, 0.3892], ["Si", 0.3728, 0.1291, 0.3856], ["Si", 0.1279, 0.8727, 0.3878], ["Si", 0.377, 0.6143, 0.3844], ["Si", 0.6299, 0.3783, 0.3871], ["Si", 0.8805, 0.1149, 0.3801], ["Si", 0.6194, 0.8778, 0.3857], ["Si", 0.8709, 0.6316, 0.3919], ["Si", 0.0015, 0.2532, 0.3422], ["Si", 0.2512, 0.9978, 0.3431], ["Si", 0.9982, 0.7505, 0.3447], ["Si", 0.2475, 0.4941, 0.3427], ["Si", 0.5003, 0.2547, 0.3433], ["Si", 0.7466, 0.9951, 0.3409], ["Si", 0.4967, 0.7493, 0.3426], ["Si", 0.7545, 0.5034, 0.3442], ["Si", 0.125, 0.125, 0.2996], ["Si", 0.375, 0.375, 0.2996], ["Si", 0.125, 0.625, 0.2996], ["Si", 0.375, 0.875, 0.2996], ["Si", 0.625, 0.125, 0.2996], ["Si", 0.875, 0.375, 0.2996], ["Si", 0.625, 0.625, 0.2996], ["Si", 0.875, 0.875, 0.2996], ["Si", 0.0, 0.0, 0.2568], ["Si", 0.25, 0.25, 0.2568], ["Si", 0.0, 0.5, 0.2568], ["Si", 0.25, 0.75, 0.2568], ["Si", 0.5, 0.0, 0.2568], ["Si", 0.75, 0.25, 0.2568], ["Si", 0.5, 0.5, 0.2568], ["Si", 0.75, 0.75, 0.2568], ["Si", 0.125, 0.375, 0.214], ["Si", 0.375, 0.125, 0.214], ["Si", 0.125, 0.875, 0.214], ["Si", 0.375, 0.625, 0.214], ["Si", 0.625, 0.375, 0.214], ["Si", 0.875, 0.125, 0.214], ["Si", 0.625, 0.875, 0.214], ["Si", 0.875, 0.625, 0.214], ["Si", 0.0, 0.25, 0.1712], ["Si", 0.25, 0.0, 0.1712], ["Si", 0.0, 0.75, 0.1712], ["Si", 0.25, 0.5, 0.1712], ["Si", 0.5, 0.25, 0.1712], ["Si", 0.75, 0.0, 0.1712], ["Si", 0.5, 0.75, 0.1712], ["Si", 0.75, 0.5, 0.1712], ["Si", 0.125, 0.125, 0.1284], ["Si", 0.375, 0.375, 0.1284], ["Si", 0.125, 0.625, 0.1284], ["Si", 0.375, 0.875, 0.1284], ["Si", 0.625, 0.125, 0.1284], ["Si", 0.875, 0.375, 0.1284], ["Si", 0.625, 0.625, 0.1284], ["Si", 0.875, 0.875, 0.1284], ["Si", 0.0045, 0.9929, 0.0851], ["Si", 0.2509, 0.2538, 0.0871], ["Si", 0.9935, 0.5012, 0.0859], ["Si", 0.2538, 0.7474, 0.0841], ["Si", 0.5, 0.9995, 0.0835], ["Si", 0.754, 0.2508, 0.0854], ["Si", 0.5011, 0.4959, 0.0843], ["Si", 0.7437, 0.7579, 0.0844], ["Si", 0.1126, 0.3653, 0.0455], ["Si", 0.3845, 0.1426, 0.0438], ["Si", 0.134, 0.874, 0.0396], ["Si", 0.3716, 0.6138, 0.0401], ["Si", 0.6375, 0.3811, 0.0409], ["Si", 0.8776, 0.119, 0.0443], ["Si", 0.6151, 0.8698, 0.0357], ["Si", 0.8743, 0.6371, 0.0436], ["Si", 0.0165, 0.2206, 0.9989], ["Si", 0.2411, 0.0361, 0.0046], ["Si", 0.024, 0.7248, 0.999], ["Si", 0.218, 0.4993, 0.0027], ["Si", 0.5377, 0.2379, 0.9971], ["Si", 0.7412, 0.0154, 0.9998], ["Si", 0.5013, 0.7191, 0.9929], ["Si", 0.7375, 0.5364, 0.9988], ["O", 0.2051, 0.8867, 0.896], ["O", 0.4777, 0.297, 0.8569], ["O", 0.7467, 0.1939, 0.6139], ["Y", 0.4986, 0.4758, 0.8216], ["O", 0.194, 0.1465, 0.6381], ["O", 0.7947, 0.0519, 0.5363], ["O", 0.4027, 0.3835, 0.676], ["Ga", 0.9434, 0.8118, 0.5894], ["O", 0.8658, 0.8728, 0.745], ["Y", 0.1064, 0.971, 0.6689], ["O", 0.6508, 0.5614, 0.8553], ["Y", 0.3299, 0.6734, 0.8857], ["Ga", 0.315, 0.5172, 0.6587], ["O", 0.238, 0.3973, 0.7866], ["O", 0.9096, 0.5258, 0.8492], ["O", 0.1025, 0.6942, 0.5944], ["Ga", 0.5906, 0.5921, 0.7299], ["O", 0.8793, 0.7242, 0.6356], ["O", 0.3426, 0.0059, 0.9691], ["Y", 0.5639, 0.2712, 0.6588], ["O", 0.1254, 0.6286, 0.4454], ["Ga", 0.7448, 0.3586, 0.5924], ["Ga", 0.4494, 0.0857, 0.5212], ["O", 0.0065, 0.9626, 0.6061], ["O", 0.4742, 0.0563, 0.8016], ["O", 0.9811, 0.5678, 0.695], ["Y", 0.4492, 0.8319, 0.6774], ["O", 0.5705, 0.1892, 0.7247], ["Ga", 0.0355, 0.2065, 0.8592], ["Y", 0.3347, 0.3229, 0.9084], ["O", 0.0545, 0.2446, 0.5326], ["O", 0.5816, 0.3923, 0.6006], ["O", 0.356, 0.0866, 0.884], ["O", 0.2856, 0.2446, 0.4757], ["O", 0.9103, 0.0828, 0.6735], ["O", 0.6647, 0.6123, 0.6776], ["Ga", 0.8235, 0.3841, 0.8335], ["Y", 0.7842, 0.1741, 0.9224], ["Ga", 0.619, 0.8824, 0.8746], ["Y", 0.4776, 0.7828, 0.5139], ["Ga", 0.4979, 0.1327, 0.8519], ["O", 0.9148, 0.0937, 0.8767], ["O", 0.6496, 0.8532, 0.8163], ["O", 0.8159, 0.5077, 0.5981], ["O", 0.7624, 0.8124, 0.8896], ["Ga", 0.717, 0.1843, 0.5115], ["O", 0.4258, 0.4997, 0.8959], ["Ga", 0.7058, 0.2598, 0.7498], ["Y", 0.6804, 0.669, 0.6079], ["O", 0.7583, 0.3176, 0.6972], ["Ga", 0.3582, 0.9268, 0.9209], ["O", 0.9375, 0.8604, 0.8314], ["O", 0.2833, 0.9153, 0.6308], ["O", 0.813, 0.254, 0.4661], ["O", 0.1203, 0.7972, 0.7063], ["O", 0.1289, 0.1241, 0.9853], ["Ga", 0.8427, 0.8879, 0.512], ["Y", 0.6502, 0.9959, 0.5966], ["Ga", 0.3294, 0.0768, 0.6101], ["O", 0.6465, 0.0596, 0.8732], ["O", 0.4236, 0.7616, 0.9515], ["O", 0.7309, 0.6282, 0.7627], ["O", 0.4847, 0.1053, 0.629], ["Y", 0.9378, 0.1422, 0.584], ["O", 0.4605, 0.9883, 0.4721], ["Y", 0.102, 0.5019, 0.8228], ["O", 0.9519, 0.2726, 0.9561], ["Ga", 0.2591, 0.7602, 0.6049], ["O", 0.9857, 0.4714, 0.4786], ["O", 0.4753, 0.4675, 0.4742], ["O", 0.8091, 0.1256, 0.7651], ["Y", 0.8319, 0.7, 0.7056], ["O", 0.5089, 0.9526, 0.5516], ["Ga", 0.8953, 0.0292, 0.7277], ["O", 0.3063, 0.7607, 0.5506], ["O", 0.5489, 0.635, 0.5526], ["Y", 0.1481, 0.6894, 0.5192], ["Y", 0.7863, 0.6834, 0.8266], ["Ga", 0.4376, 0.1089, 0.7472], ["O", 0.6057, 0.6417, 0.4424], ["O", 0.983, 0.7956, 0.5303], ["O", 0.3148, 0.2225, 0.7383], ["O", 0.3113, 0.132, 0.5537], ["O", 0.6126, 0.6155, 0.9788], ["O", 0.4555, 0.8581, 0.8777], ["Y", 0.1311, 0.2208, 0.7659], ["Y", 0.9413, 0.888, 0.905], ["O", 0.761, 0.3326, 0.8851], ["Y", 0.7937, 0.9968, 0.8183], ["O", 0.9747, 0.3068, 0.6268], ["O", 0.2847, 0.4187, 0.5463], ["O", 0.504, 0.3003, 0.9516], ["O", 0.978, 0.7589, 0.9526], ["Ga", 0.1374, 0.2984, 0.6533], ["O", 0.7258, 0.8076, 0.4789], ["O", 0.4991, 0.462, 0.7522], ["O", 0.3975, 0.6526, 0.8231], ["O", 0.9765, 0.307, 0.8148], ["O", 0.2572, 0.5404, 0.7137], ["O", 0.3583, 0.6698, 0.6404], ["O", 0.933, 0.963, 0.4675], ["O", 0.2315, 0.4275, 0.958], ["O", 0.7751, 0.836, 0.5688], ["O", 0.0542, 0.2865, 0.7048], ["Ga", 0.2251, 0.2728, 0.5291], ["O", 0.6373, 0.1243, 0.4409], ["O", 0.1084, 0.1211, 0.4409], ["O", 0.1231, 0.3262, 0.8866], ["O", 0.8009, 0.4928, 0.9549], ["O", 0.1506, 0.5801, 0.8833], ["O", 0.1781, 0.4496, 0.6338], ["O", 0.2539, 0.8857, 0.8069], ["O", 0.1091, 0.5999, 0.9874], ["Ga", 0.3442, 0.3992, 0.7371], ["O", 0.5578, 0.2171, 0.5239], ["Y", 0.4797, 0.4433, 0.5414], ["Ga", 0.9372, 0.3284, 0.5017], ["Ga", 0.9003, 0.2554, 0.6776], ["Y", 0.4462, 0.8339, 0.7897], ["O", 0.8137, 0.3047, 0.5416], ["O", 0.2986, 0.7573, 0.4716], ["Ga", 0.1177, 0.6301, 0.7218], ["Y", 0.9911, 0.5442, 0.6278], ["O", 0.1378, 0.1086, 0.8275], ["O", 0.8172, 0.9905, 0.956], ["Y", 0.6264, 0.4694, 0.9137], ["O", 0.4908, 0.7273, 0.7333], ["O", 0.6076, 0.8469, 0.6378], ["O", 0.0686, 0.6505, 0.7774], ["O", 0.6986, 0.3539, 0.7967], ["Ga", 0.2418, 0.9935, 0.8505], ["O", 0.6464, 0.1324, 0.9827], ["Y", 0.0757, 0.855, 0.777], ["O", 0.0672, 0.0351, 0.739], ["O", 0.4032, 0.9575, 0.7268], ["Y", 0.0309, 0.4731, 0.9256]]}, "definitions": "The barrier for holes is the channel's valence edge less the insulator's, and that for electrons is the insulator's conduction edge less the channel's. By our own rule, the glass's valence edge passes over one filled level for every 20 anions, which in oxides usually puts it 0.2 to 0.7 eV under the highest, and with nitrogen can put it further. Its conduction edge passes over up to as many empty levels that are spread over fewer than ten atoms.", "run_times": ["r²SCAN and HSE06 on the channel's crystal in our DFT code (8 atoms): 26 s on 16 vCPUs (Intel Xeon).", "melt, quench and vibrations of the glass with PET-MAD, 6 runs (110 atoms): 2,255 to 2,352 s each on 4 vCPUs (AMD EPYC).", "r²SCAN relaxation of the glass in our DFT code, 6 runs (110 atoms): 158 to 882 s each on 16 vCPUs (AMD EPYC, Intel Xeon).", "levels of the glass in our DFT code, once with HSE06 and twice with dielectric-dependent PBE0, 6 runs (110 atoms): 280 to 1,529 s each on 16 vCPUs (AMD EPYC, Intel Xeon).", "melt and quench of the insulator on the channel with PET-MAD, 10 runs (224 atoms): 629 to 1,837 s each on 16 vCPUs (AMD EPYC, Intel Xeon).", "r²SCAN relaxation of the stack in our DFT code, 10 runs (224 atoms): 100 to 300 s each on 16 vCPUs (AMD EPYC, Intel Xeon)."]}